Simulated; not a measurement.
{"material": "amorphous SiO₂/largely crystalline HfO₂ with an oxide layer of 50% V and 50% Zr", "family": "dipole layers between amorphous silica and largely crystalline hafnia", "design": {"dopant": "V", "codopant": "Zr", "share": 50}, "added_cations_1e14_per_cm2": {"V": 3.63, "Zr": 3.63}, "method": "Learned potentials made this structure. NEP89 quenched the two films, and PET-MAD relaxed them, and then, with every mass set to 25 u, melted the middle of the stack at 5000 K, held it at 3200 K for 4.5 ps, cooled it to 1400 K in 9 ps and then to 100 K, and relaxed it. r²SCAN at 500 eV (PAW, Γ point, dipole correction) then relaxed it for up to 12 steps, towards 0.12 eV/Å. Atoms tagged 0 stayed where the potentials put them, and those tagged 2 moved as one body. The undoped stacks' and crystalline oxides' values were calculated beforehand in the DFT code, with the same PAW files. A threshold shift is the vacuum step of a blank, which is the same stack with a layer of HfO₂, less this stack's.", "check_against_measurements": "This method missed its check: for six elements, differences between mean shifts were 0.32 V off, where 0.25 was allowed and predicting no change gives 0.44. That supports a large change's direction, and not its size. The other quantities are unchecked. No measured shift was compared for V. No measured shift was compared for Zr.", "limits": "There is no silicon channel, gate metal or fixed charge, and the layer was put at the interface by hand. The potentials have no explicit long-range electrostatics. PET-MAD's energies favour large dipoles more than r²SCAN's do, so it probably exaggerates differences between layers. The slab's free faces can set its gap. The melt's height is fixed by an assumed volume for each oxide, which the added thickness mostly repeats.", "note": "This is one small glass. Its step scatters from glass to glass by 0.6 to 1.2 V, depending on the layer, so only the mean of many is a prediction. A state's shares are as the DFT code divides it among the atoms, and another division would give other shares.", "zero_of_the_shifts": "The blank only adds HfO₂ to HfO₂, which should shift nothing, yet its vacuum step lies 0.26 ± 0.05 V from that of the stack with no layer, for an unknown cause. So the zero of these shifts is unsure by about that much, and those from the blank were mostly more negative than the measured ones. This layer's mean shift is negative from the blank and positive from the stack with no layer, so the calculation doesn't show which way it moves a threshold.", "threshold_shift_of_all_cells_V": {"mean": -0.211, "standard_error": 0.069, "cells": 127, "mean_from_the_stack_with_no_layer": 0.052}, "r2SCAN": {"vacuum_step_hafnia_less_silica_eV": -1.019, "slab_gap_eV": 2.299, "highest_filled_state_shares": {"Si": 0.0, "O": 0.94, "Hf": 0.03, "V": 0.01, "Zr": 0.02}, "lowest_empty_state_shares": {"Si": 0.0, "O": 0.24, "Hf": 0.01, "V": 0.71, "Zr": 0.03}, "threshold_shift_V": -0.759, "largest_force_left_eV_per_angstrom": 0.089, "dopants": {"V": {"effective_coordination_number": 3.83, "oxygen_bond_angstrom": 1.72, "share_of_its_oxygens_on_Si": 0.0, "share_of_its_oxygens_on_Hf": 0.38}, "Zr": {"effective_coordination_number": 4.71, "oxygen_bond_angstrom": 2.047, "share_of_its_oxygens_on_Si": 0.12, "share_of_its_oxygens_on_Hf": 0.38}}, "Si_O_Si_bridges": 47, "oxygens_on_one_Si": 2, "O_O_bonds": 0}, "structure_from_the_learned_potentials": {"cell_angstrom": [10.5, 10.5, 30.0], "elements": "Si O O Si O O O O O O O O O O Si O O O O Si O Si O Si O O O Si O O Si O Si Si O O O O O Si O O Si Si Si Si Si O O O O O O Si Si O O O Si Si Si Si O O O O O O Si Si O O O O O Hf O O Hf Hf O O O Hf Hf O Hf O Hf O O Hf O O O O O O O O O O Hf Hf O Hf O Hf Hf Hf O O Hf O O O O O O O O Hf O O O O O O Hf O O Hf O Hf Hf O Hf O Hf Hf Hf O O O O O O O O O O O V Zr O O V Zr Zr O V O O O O O O V O Zr", "tags": "01100000110010110111111101010010011001101110101111100110110000110000011012222112121222122211122222122121112111112111221112112121122211112221212211111111111111111111111111", "positions_angstrom": [[5.218, 5.362, 8.158], [0.873, 6.126, 12.161], [8.783, 3.607, 9.489], [4.324, 3.213, 6.269], [1.137, 1.319, 6.085], [6.629, 0.207, 6.287], [0.399, 10.289, 8.239], [4.559, 6.758, 7.599], [3.533, 3.309, 10.064], [2.466, 1.069, 12.721], [2.836, 3.386, 5.627], [2.194, 7.564, 6.815], [0.749, 8.091, 10.168], [7.838, 1.337, 8.405], [1.963, 3.204, 9.525], [9.533, 6.053, 10.234], [4.456, 1.588, 6.398], [9.046, 9.352, 9.98], [5.575, 7.079, 12.052], [9.019, 1.536, 12.471], [5.284, 5.678, 9.737], [4.403, 9.807, 9.531], [3.493, 0.164, 10.527], [4.954, 3.044, 10.884], [0.028, 6.51, 5.666], [9.378, 10.452, 12.447], [10.154, 7.907, 7.82], [10.479, 7.003, 11.161], [5.563, 3.87, 5.393], [4.366, 4.037, 7.692], [1.463, 2.237, 12.115], [4.326, 9.26, 6.446], [7.028, 4.199, 6.095], [9.836, 4.812, 9.248], [9.472, 7.86, 12.098], [3.38, 8.829, 8.811], [7.637, 2.713, 6.303], [5.529, 8.96, 10.301], [4.875, 1.802, 11.94], [1.472, 2.885, 6.364], [3.316, 5.924, 11.626], [7.228, 9.173, 12.222], [5.714, 8.69, 11.878], [0.607, 7.782, 6.497], [2.188, 5.312, 12.631], [0.201, 0.11, 6.618], [8.765, 9.222, 11.605], [5.332, 4.318, 11.84], [10.468, 2.227, 12.696], [8.076, 2.082, 13.646], [4.645, 9.702, 12.656], [1.792, 2.91, 7.955], [9.182, 0.542, 6.306], [4.893, 5.796, 11.319], [7.76, 2.364, 9.671], [9.522, 5.233, 7.716], [6.19, 2.803, 9.844], [1.347, 2.055, 10.496], [10.381, 8.952, 9.052], [7.81, 1.194, 6.803], [5.103, 0.162, 6.839], [3.623, 8.076, 7.386], [0.909, 4.471, 9.629], [8.252, 1.703, 11.05], [5.194, 0.178, 8.447], [0.514, 9.245, 5.782], [6.644, 5.122, 7.39], [0.252, 3.848, 5.89], [9.777, 5.136, 6.129], [3.86, 0.535, 12.056], [2.066, 3.707, 12.406], [8.309, 4.967, 5.407], [7.092, 1.911, 20.649], [5.454, 8.456, 22.782], [5.456, 5.737, 22.598], [1.958, 6.991, 24.18], [1.957, 5.738, 22.598], [8.925, 2.283, 19.07], [8.938, 6.0, 20.44], [5.452, 1.736, 24.171], [7.023, 9.465, 17.111], [3.702, 0.443, 24.536], [5.451, 7.571, 18.958], [7.203, 9.574, 23.068], [0.205, 4.329, 23.085], [1.952, 3.211, 22.789], [3.738, 8.626, 19.22], [7.201, 2.883, 24.605], [8.951, 1.736, 24.174], [8.954, 3.214, 22.793], [1.833, 4.571, 19.206], [3.67, 3.592, 18.963], [2.498, 5.476, 14.198], [7.203, 8.138, 24.602], [1.948, 0.488, 22.585], [8.958, 5.742, 22.604], [8.951, 0.489, 22.585], [1.956, 8.458, 22.781], [0.234, 7.081, 20.695], [0.202, 2.883, 24.607], [5.452, 0.485, 22.584], [0.416, 5.889, 16.535], [3.704, 4.326, 23.078], [1.986, 0.78, 20.503], [2.062, 7.459, 18.876], [5.477, 6.05, 20.435], [3.706, 8.14, 24.6], [2.024, 6.076, 20.502], [7.106, 3.28, 19.12], [0.213, 3.289, 19.291], [7.234, 9.853, 20.942], [10.472, 4.532, 20.922], [5.455, 6.99, 24.181], [3.75, 4.658, 20.844], [5.321, 2.126, 18.822], [3.69, 9.869, 20.881], [7.201, 0.441, 24.541], [3.708, 5.694, 24.553], [8.996, 9.95, 19.055], [7.213, 7.137, 20.717], [8.73, 4.272, 15.579], [3.705, 9.574, 23.064], [7.315, 4.588, 20.791], [3.622, 1.974, 20.648], [7.205, 5.695, 24.558], [3.738, 7.183, 20.743], [8.955, 8.461, 22.79], [0.267, 9.83, 20.943], [8.92, 0.787, 20.494], [5.455, 3.21, 22.786], [0.212, 5.695, 24.561], [1.951, 1.736, 24.172], [5.568, 10.116, 19.031], [5.347, 0.881, 20.563], [7.264, 8.657, 19.235], [6.042, 4.674, 14.885], [0.206, 9.576, 23.066], [0.2, 0.441, 24.541], [8.957, 6.993, 24.186], [0.161, 8.586, 19.287], [7.204, 4.328, 23.083], [2.037, 1.995, 18.632], [3.702, 2.884, 24.602], [0.209, 8.139, 24.6], [9.422, 9.41, 15.007], [3.769, 1.684, 16.709], [6.938, 6.221, 16.922], [5.486, 4.653, 18.946], [6.599, 7.709, 14.713], [4.376, 6.809, 16.115], [0.154, 8.679, 17.245], [0.191, 3.361, 17.15], [2.581, 0.638, 17.318], [7.182, 3.054, 15.153], [0.288, 1.846, 20.695], [3.796, 9.841, 17.306], [0.516, 9.203, 15.742], [2.555, 5.933, 16.099], [5.654, 0.71, 17.193], [1.547, 8.069, 15.158], [9.774, 4.707, 16.883], [6.331, 0.673, 15.252], [1.433, 0.292, 16.095], [6.977, 2.488, 17.062], [8.947, 7.46, 18.971], [3.267, 4.472, 17.142], [9.072, 4.775, 18.602], [5.983, 6.309, 15.642], [1.93, 10.031, 18.896], [7.424, 9.438, 15.199]]}, "structure_after_r2SCAN": {"cell_angstrom": [10.5, 10.5, 30.0], "elements": "Si O O Si O O O O O O O O O O Si O O O O Si O Si O Si O O O Si O O Si O Si Si O O O O O Si O O Si Si Si Si Si O O O O O O Si Si O O O Si Si Si Si O O O O O O Si Si O O O O O Hf O O Hf Hf O O O Hf Hf O Hf O Hf O O Hf O O O O O O O O O O Hf Hf O Hf O Hf Hf Hf O O Hf O O O O O O O O Hf O O O O O O Hf O O Hf O Hf Hf O Hf O Hf Hf Hf O O O O O O O O O O O V Zr O O V Zr Zr O V O O O O O O V O Zr", "tags": "01100000110010110111111101010010011001101110101111100110110000110000011012222112121222122211122222122121112111112111221112112121122211112221212211111111111111111111111111", "positions_angstrom": [[5.218, 5.362, 8.158], [0.864, 6.122, 12.13], [8.787, 3.603, 9.48], [4.324, 3.213, 6.269], [1.137, 1.319, 6.085], [6.629, 0.207, 6.287], [0.399, 10.289, 8.239], [4.559, 6.758, 7.599], [3.535, 3.308, 10.052], [2.482, 1.087, 12.721], [2.836, 3.386, 5.627], [2.194, 7.564, 6.815], [0.748, 8.098, 10.168], [7.838, 1.337, 8.405], [1.962, 3.201, 9.524], [9.526, 6.055, 10.217], [4.456, 1.588, 6.398], [9.03, 9.332, 9.951], [5.577, 7.081, 12.032], [9.038, 1.524, 12.45], [5.298, 5.677, 9.729], [4.406, 9.806, 9.532], [3.503, 0.161, 10.534], [4.954, 3.05, 10.866], [0.028, 6.51, 5.666], [9.442, 10.453, 12.366], [10.154, 7.907, 7.82], [10.468, 7.002, 11.144], [5.563, 3.87, 5.393], [4.366, 4.037, 7.692], [1.472, 2.244, 12.109], [4.326, 9.26, 6.446], [7.028, 4.199, 6.095], [9.836, 4.807, 9.244], [9.452, 7.851, 12.075], [3.38, 8.829, 8.811], [7.637, 2.713, 6.303], [5.53, 8.968, 10.312], [4.89, 1.805, 11.919], [1.472, 2.885, 6.364], [3.31, 5.929, 11.57], [7.239, 9.208, 12.21], [5.721, 8.694, 11.887], [0.607, 7.782, 6.497], [2.19, 5.323, 12.587], [0.201, 0.11, 6.618], [8.772, 9.222, 11.579], [5.322, 4.324, 11.827], [10.472, 2.243, 12.68], [8.085, 1.988, 13.65], [4.664, 9.717, 12.666], [1.792, 2.91, 7.955], [9.182, 0.542, 6.306], [4.89, 5.801, 11.301], [7.76, 2.368, 9.665], [9.522, 5.233, 7.716], [6.194, 2.822, 9.829], [1.359, 2.044, 10.491], [10.381, 8.952, 9.052], [7.81, 1.194, 6.803], [5.103, 0.162, 6.839], [3.623, 8.076, 7.386], [0.906, 4.466, 9.63], [8.241, 1.713, 11.05], [5.194, 0.178, 8.447], [0.514, 9.245, 5.782], [6.644, 5.122, 7.39], [0.252, 3.848, 5.89], [9.777, 5.136, 6.129], [3.873, 0.544, 12.058], [2.072, 3.717, 12.374], [8.309, 4.967, 5.407], [6.957, 1.936, 20.487], [5.347, 8.486, 22.613], [5.349, 5.767, 22.428], [1.851, 7.022, 24.01], [1.85, 5.768, 22.428], [8.802, 2.329, 18.93], [8.839, 6.039, 20.276], [5.345, 1.766, 24.002], [6.916, 9.537, 16.924], [3.596, 0.473, 24.366], [5.342, 7.605, 18.794], [7.096, 9.604, 22.898], [0.098, 4.359, 22.916], [1.845, 3.241, 22.62], [3.625, 8.642, 19.037], [7.094, 2.913, 24.436], [8.844, 1.766, 24.004], [8.847, 3.244, 22.623], [1.73, 4.564, 19.082], [3.576, 3.632, 18.82], [2.516, 5.516, 14.138], [7.096, 8.168, 24.432], [1.841, 0.518, 22.415], [8.851, 5.772, 22.434], [8.844, 0.519, 22.415], [1.849, 8.488, 22.612], [0.146, 7.12, 20.519], [0.095, 2.913, 24.437], [5.346, 0.515, 22.414], [0.326, 5.886, 16.366], [3.597, 4.356, 22.908], [1.872, 0.788, 20.332], [1.982, 7.436, 18.66], [5.375, 6.093, 20.271], [3.599, 8.17, 24.431], [1.92, 6.1, 20.335], [6.981, 3.297, 18.973], [0.099, 3.319, 19.132], [7.137, 9.878, 20.77], [10.356, 4.571, 20.757], [5.348, 7.02, 24.011], [3.657, 4.696, 20.679], [5.17, 2.155, 18.658], [3.579, 9.89, 20.701], [7.094, 0.472, 24.371], [3.601, 5.725, 24.383], [8.897, 9.995, 18.877], [7.107, 7.176, 20.541], [8.614, 4.268, 15.445], [3.598, 9.604, 22.894], [7.216, 4.626, 20.621], [3.494, 1.998, 20.501], [7.098, 5.725, 24.388], [3.625, 7.216, 20.575], [8.848, 8.491, 22.62], [0.154, 9.859, 20.774], [8.806, 0.814, 20.327], [5.348, 3.24, 22.617], [0.105, 5.726, 24.392], [1.844, 1.766, 24.003], [5.487, 10.148, 18.868], [5.218, 0.904, 20.4], [7.158, 8.693, 19.052], [5.979, 4.764, 14.802], [0.099, 9.606, 22.896], [0.093, 0.471, 24.372], [8.85, 7.023, 24.017], [0.051, 8.62, 19.115], [7.097, 4.358, 22.914], [1.944, 1.992, 18.449], [3.595, 2.914, 24.432], [0.102, 8.169, 24.43], [9.314, 9.435, 14.856], [3.628, 1.705, 16.48], [6.9, 6.366, 16.786], [5.386, 4.687, 18.788], [6.47, 7.82, 14.564], [4.312, 6.88, 16.044], [0.045, 8.674, 17.076], [0.088, 3.345, 17.0], [2.444, 0.692, 17.15], [7.049, 3.061, 15.029], [0.187, 1.873, 20.517], [3.695, 9.9, 17.183], [0.402, 9.214, 15.58], [2.466, 6.026, 16.029], [5.488, 0.744, 17.037], [1.456, 8.094, 15.002], [9.682, 4.705, 16.718], [6.177, 0.782, 15.109], [1.283, 0.306, 15.951], [6.853, 2.54, 16.93], [8.845, 7.497, 18.808], [3.169, 4.536, 17.028], [9.01, 4.824, 18.424], [5.91, 6.405, 15.531], [1.797, 10.035, 18.715], [7.311, 9.55, 15.019]]}, "run_times": ["melt and quench of 2 cells with the learned potential PET-MAD, 64 runs (170 atoms): 2,926 to 6,431 s each on 4 vCPUs (AMD EPYC, Intel Xeon).", "r²SCAN relaxation, 128 runs (170 atoms): 110 to 1,240 s each on 16 vCPUs (AMD EPYC, Intel Xeon).", "HSE06 single point, 3 runs (170 atoms): 637 to 2,384 s each on 16 vCPUs (AMD EPYC, Intel Xeon)."]}